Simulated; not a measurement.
{"formula": "CuMg2GaSe4", "space_group": "I-42m", "property": "point defect", "of": {"defect": "Ga vacancy"}, "method": {"name": "r²SCAN supercell at one k-point, searched from several starting structures in PBEsol, corrected for its size, and set against HSE06's band edges", "program": "VASP 6.6.1, with our DFT code for the band edges and the permittivity, our DFT code for the search for higher spins, and pydefect 0.10.1 for the correction"}, "notes": ["Charges from +3 to −3 were calculated, in a supercell of 48 atoms whose images lie 10.8 Å apart. There, at one mean-value k-point, away from Γ, VASP relaxed 31 defect structures with PBEsol, and then, with r²SCAN, the best at each charge that the defect held. A relaxation stops, often at its first step in the second functional, once it is predicted to gain under 4 meV more in the first or 8 meV in the second, and that gain is counted. One that runs out of steps may have up to 50 meV left. The size correction (after Kumagai and Oba) uses a static permittivity of 8.4 to 8.6 by axis.", "The remaining notes are on the crystal's structure and ground state.", "r²SCAN puts Cu's and Ag's filled d levels too high, so such a compound's gap is typically 0.6 to 1.1 eV too narrow, and can close."], "caution": "Some of these results are doubtful; see the notes after them.", "values": {"host_band_gap_eV": 2.21, "stable_charges": null, "transition_levels": [{"charges": "+2/+1", "above_valence_band_eV": null, "below_conduction_band_eV": null}, {"charges": "+1/-1", "above_valence_band_eV": null, "below_conduction_band_eV": null}, {"charges": "-1/-2", "above_valence_band_eV": null, "below_conduction_band_eV": null}, {"charges": "-2/-3", "above_valence_band_eV": null, "below_conduction_band_eV": null}], "formation_energy_with_fermi_level_at_valence_band_top_eV": {"+2": null, "+1": 2.32, "-1": null, "-2": null, "-3": null}, "formation_energy_with_fermi_level_in_mid_gap_eV": null, "growth_for_these_energies": {"favours_the_defect": "most", "chemical_potentials_from_elements_at_0_K_eV": {"Ga": -1.79}, "in_equilibrium_with": ["the phases into which the crystal would decompose, in its place", "solid MgSe from the Materials Project", "solid CuGaSe₂ from the Materials Project", "solid MgSe₂ from the Materials Project", "solid Cu₂GaSe₃ from OQMD"]}, "opposite_growth": {"chemical_potentials_from_elements_at_0_K_eV": {"Ga": -0.47}, "in_equilibrium_with": ["the phases into which the crystal would decompose, in its place", "elemental Cu", "solid CuGaSe₂ from the Materials Project", "solid GaSe from the Materials Project"], "adds_to_formation_energy_eV": 1.31}, "unpaired_electrons": {"+2": 1, "+1": 0, "-1": null, "-2": null, "-3": null}}, "structure": {"cell": {"a": 5.779, "c": 11.509}, "sites": [["Cu", "2a", 0, 0, 0], ["Mg", "4d", 0, 0.5, 0.25], ["Ga", "2b", 0, 0, 0.5], ["Se", "8i", 0.2481, 0.2481, 0.3837]], "relaxed_in": "r²SCAN", "starting_structure": "a calculated one, made by putting other elements into a structure from the Materials Project or the Crystallography Open Database and relaxing it with the learned potential PET-OMat"}, "ground_state": {"method": "r²SCAN", "program": "our DFT code", "energy_above_hull_meV_per_atom": 30, "magnetic_order": "none"}, "notes_on_the_results": {"notes": ["Aligned by the mean electrostatic potential, HSE06's valence-band top lies 0.66 eV below r²SCAN's, and its conduction-band bottom 0.13 eV above r²SCAN's, whose gap is 1.43 eV with the supercell's settings. Unless it is said below, a deep level stays put while those edges move, so its depth changes by that edge's shift.", "It isn't clear whether one of its orbitals shifts with a band edge from r²SCAN to HSE06, which leaves its donor level and its acceptor level unsettled.", "At a charge of −3, its 4 nearest Se (at first 2.43 Å away) move about 0.05 Å inwards. At a charge of −2, with one unpaired electron and 68% of the atoms' spin on three Cu and two Se, its 4 nearest Se (at first 2.43 Å away) move by under 0.05 Å on average. At a charge of −1, with two unpaired electrons and 81% of the atoms' spin on four Cu and four Se, its 4 nearest Se (at first 2.43 Å away) move by under 0.05 Å on average. At a charge of +1, one Se atom nearby moves 3.1 Å, into the empty site, and then has 3 Se at 2.54 to 2.63 Å. At a charge of +2, with one unpaired electron and 87% of the atoms' spin on four Se and two Cu, one Se atom nearby moves 2.7 Å, into the empty site, and then has 3 Se at 2.48 to 2.59 Å.", "These energies put the crystal 30 meV per atom above its competing phases of other formulas, so it is taken as level with them, which narrows the chemical potentials' range or fixes them.", "Where a closed shell's last filled and first empty orbitals lay close in energy and were at least partly localised, our DFT code relaxed it in r²SCAN both without spin and as a triplet. For the charge of +3, where they lay 0.25 eV apart, the triplet puts a hole into the valence band, and so isn't counted as a state of the defect; its total energy is 0.21 eV higher than the closed shell's. No state with opposed spins and no net moment was sought.", "At a charge of −1 at least one starting structure didn't settle, or rearranged the whole cell, and is left out. At a charge of −1 or above, the vacancy's holes can bond the anions around it in many ways. So further starting structures brought those anions together, or moved one towards the empty site. The most promising new structures, if any, were also relaxed in r²SCAN, and count where it finds them clearly lower. A still lower one isn't ruled out.", "This method gives each carrier all of its band edge's move from r²SCAN to HSE06, or none of it, though a carrier may really take a part. Carriers that several atoms near the defect share are given none, which may leave the calculated state too low at a charge of +3, +2, 0, −1 and −2. Carriers in a wide orbital are given all of it, which raises the calculated state by 0.7 eV at a charge of 0, and may be too much. So the energy at a charge of +3, +2, 0, −1 or −2 turns on that, and isn't settled. That leaves the list of stable charges, the formation energy in mid-gap and the levels (+2/+1), (+1/−1), (−1/−2) and (−2/−3) unsettled.", "With the Fermi level at the conduction-band bottom, Mg on Ga's site and a distant vacancy of Mg together seem to cost less, so there this vacancy may turn into such a pair.", "With the Fermi level near enough to the conduction-band bottom its energy is below zero, so it would form until it had pushed the Fermi level back.", "The size correction reaches 2.6 eV, so the energy at a charge of −3 is less sure. Each charge's spin was chosen at a k-point that splits degenerate levels, and in PBEsol unless another came close there or a triplet was run as above, so a higher one may be the true one. At a charge of +1 and +2 it has in effect become Se on Ga's site beside a vacancy of Se. No barrier to that change was calculated, so a plain vacancy may persist, with other levels. Only the nearest neighbours are listed, so longer bonds may be left out.", "Separate calculations, on this crystal or similar ones, suggest that, at a charge of 0, −1, −2 or −3, the vacancy may have a lower structure than this search found, in which an atom of another element has left its own site for the empty one. So the values that this is estimated to change most aren't given, and others may be off by some tenths of an eV. The other values and notes are for the structures that were found, which may persist behind a barrier that wasn't calculated."], "on_the_method": {"known_error": "This sort of defect wasn't checked systematically, but donors' levels deeper than 0.1 eV were 0.4 eV from measured ones on average, and anion vacancies' 0.6 eV; formation energies were 0.5 eV off for Schottky and Frenkel pairs, nearly all in halides, and a like calculation of neutral oxygen vacancies was 0.8 eV off."}}, "run_times": {"this_property": ["Our DFT code, r²SCAN single point (8 atoms, 75 k-points): 12 s on 4 vCPUs (Intel Xeon Platinum 8488C).", "Our DFT code, HSE06 single point with band energies (8 atoms, 75 k-points, bands at 2 k-points): 62 s on 16 vCPUs (AMD EPYC).", "Our DFT code, r²SCAN single point with band energies (8 atoms, 5×5×5 k-mesh, bands at 4 k-points): 7 s on 4 vCPUs (Intel Xeon 6975P-C).", "Our DFT code, r²SCAN DFPT Γ-point phonons, permittivity and Born charges with their ground state (8 atoms, 147 k-points, further k-points of its own for the field's response): 2.2 min on 4 vCPUs (Intel Xeon 6975P-C).", "pydefect, finite-size charge corrections, 43 runs: 2 to 3 s each on 4 vCPUs, summing to 95 s.", "Our DFT code, r²SCAN relaxation of a supercell's atoms, to compare its spins, 2 runs (47 atoms, 1 k-point, 3 steps): 2.4 min and 2.5 min (spin-polarised) on 4 vCPUs (Intel Xeon).", "Its runs, timed or not, include those on the perfect crystal, and any on an element, but not those behind its hull of competing phases."]}}